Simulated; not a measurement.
{"stack_from_the_bottom_up": "Ir(111) | about 3 H atoms per nm² | Ir(111)", "subject": "The electrical resistance and the adhesion of a join that holds foreign atoms, such as an etch, a precursor or the air leaves, as at the floor of a via in a chip's wiring.", "series": ["Conductors on both sides of about 3 H atoms per nm² (what changes is the conductor)", "H between two crystals of Ir(111) (what changes is its amount)", "About 3 foreign atoms per nm² between two crystals of Ir(111) (what changes is their element)"], "method": {"structure": "Plane-wave PAW r²SCAN in our DFT code, at 0 K, with a smooth cutoff centred on 570 eV and no spin–orbit coupling. The slab has 91 atoms and 58 Å², with vacuum beyond it and a dipole correction. Its crystals share one plane lattice, at which each bulk was relaxed along the normal. Each lead's outer planes keep that bulk's spacing, and the upper ones move as one block. The rest was relaxed with 12 k-points in the plane and 0.2 eV of Gaussian smearing, without spin.", "search": "The learned potentials PET-MAD-XS and PET-MAD proposed forms, in 855 relaxations and short anneals. Those varied each crystal's translation and twin, the foreign atoms' places, and the number of each lead's atoms at its face (by whole formula units), which come from or go to its bulk. 4 of 4 independent searches ended within 0.01 J/m² of PET-MAD's lowest. r²SCAN relaxed 13 forms, and the lowest that kept both leads' crystals whole is given, whose start PET-MAD had put 0.04 J/m² over its own. The faces, their orientation and the repeat were chosen, and the foreign atoms were kept at the join and from forming a gas's molecules, so their loss wasn't tried.", "resistance": "Landauer transmission at zero bias between two semi-infinite perfect crystals, from plane-wave PAW DFT in our DFT code, in r²SCAN, PBEsol, LAK (the meta-GGA of Lebeda, Aschebrock and Kümmel) and PBEsol+SOC (with spin–orbit coupling), all on one structure. The junction's potential comes from a slab of 181 atoms, with about 15 Å or more of each crystal, k-points that span 38 Å or more, a Gaussian smearing of 0.1 eV and no search for lower electronic states. Each crystal's potential comes from a bulk run of its own. The plane waves fade out smoothly around 570 eV in r²SCAN, 480 eV in PBEsol, 570 eV in LAK and 480 eV in PBEsol+SOC. The conductance per area, G, is averaged over the electrons' energies at 300 K, with the atoms at rest, and is summed over 100 inequivalent k-points in r²SCAN, on a fixed mesh of 14×14. With G₁ and G₂ the perfect crystals' ballistic conductances, the specific resistance is 1/G − (1/G₁ + 1/G₂)/2, a formula that takes the arriving electrons' directions to be randomised. 1 fΩ m² is 10⁻¹⁵ Ω m².", "adhesion": "The work of separation is the least that was found for a cut at the join, with the foreign atoms free to take any place on either face, so a fast crack may need more. The leads' atoms only relax after each such move, though that can rebuild a face. None comes from or goes to the bulk on parting, so the faces keep any vacancies of the join. The potentials relaxed 752 partings, and r²SCAN their best 6. Those came from two independent searches, whose works agreed within 0.01 J/m². They tried other places for the foreign atoms only in cuts that ran among them or within about a plane of the nearest, though then from any depth, and only relaxed the other cuts. Each half keeps the stack's plane lattice, and was shaken and relaxed by r²SCAN, with no other search for reconstructions. The energies are single points with 28 k-points and 0.15 eV of smearing, extrapolated to none, each with a search for lower electronic states, which tries other magnetic orders in r²SCAN only. PBEsol and RPBE use r²SCAN's structures, scaled evenly to their own mean volume of the two leads."}, "checks_and_errors": {"resistance": "This method missed its lab check. On sharp joins of 27 pairs of elemental metals, the main method differed from the resistances measured in cold, mostly sputtered multilayers by a factor of 1.8 on average, with 16 too high, and several off by over threefold. A magnet counted by a quarter of the sum of its two spins' resistances. Without the 4 pairs that mix most in those samples the mean factor was 1.6. Where two pairs' measurements differ by over 75%, it ordered them rightly 83% of the time. Through a layer of h-BN it was many orders of magnitude under the one measurement, whose transferred sheet may not have been in clean contact. We found no usable measurement for a conducting liner, a residue or a compound's join. As a second code, SIESTA with TBtrans repeated 88 of our smaller junctions in PBEsol, on the same structures and by the same formula. Of those, 53 had a liner or residue, and 81 were drawn at random. It gave no result on 2 more. It hadn't finished 2 more. Our DFT code's whole resistance differed from SIESTA's by a median 1.9%, and by at most 17%.", "adhesion": "Works of adhesion missed our lab check, on 12 similar pairs, nearly all with Cu. Clean cells at 0 K differed from the measurements, most of which were made hot, by 99% of their size on average (10 too high).", "our_tests_of_these_stacks": "In 12 stacks, longer leads with refined k-points moved the resistance by under 4%, but by 9% through graphene. In eight, denser k-points moved the work by under 1%. The structure is far less sure. Nearly tied forms have differed twofold in resistance. In ten such joins a repeat of 1.6 to 2 times the area, with nearly the same amount, changed the resistance by a median 11% and by up to 33%. It changed the work by a median 11% and by up to 43%, except that the weakest join's doubled. Those changes include any misses of the searches. In 12 drawn at random, a search of twice the effort from another seed ended over 0.01 J/m² lower twice and higher twice, by up to 0.09 J/m² (about 4% of a typical work). ", "limits": "A join with foreign atoms is in the lowest form that was found with the conductors' faces free to rearrange, and not as a process would leave it. Leads of one conductor are aligned or twinned, so their clean join has no ordinary grain boundary and little or no resistance, whereas two conductors' has its own. The repeat is too small for wide islands. Semilocal functionals can make an oxide or a halide conduct too well."}, "layers_in_r²SCAN": {"lower Ir": {"crystal": "fcc", "surface_cells": 9, "principal_strains_in_the_plane_percent": [0.0, 0.0], "strain_along_the_normal_percent": 0.0}, "H": {"atoms": {"H": 2}, "atoms_per_nm2": 3.5, "range_of_their_heights_A": 0.78}, "upper Ir": {"crystal": "fcc", "surface_cells": 9, "principal_strains_in_the_plane_percent": [0.0, 0.0], "strain_along_the_normal_percent": 0.0, "least_angle_between_its_closest_rows_and_those_of_the_crystal_below_deg": 0, "orientation": "the lower lead's"}, "the_conductor's_atoms_at_the_join_beyond_two_perfect_faces": -1}, "resistance": {"by_method": {"r²SCAN": {"specific_resistance_fOhm_m2": 0.157, "conductance_per_fOhm_m2": 1.461, "perfect_crystal's_ballistic_conductance_per_fOhm_m2": 1.9, "percent_of_channels_reflected": 22.9, "change_in_the_resistance_on_every_other_k_point_percent": 2.2}, "PBEsol": {"specific_resistance_fOhm_m2": 0.154, "conductance_per_fOhm_m2": 1.468, "perfect_crystal's_ballistic_conductance_per_fOhm_m2": 1.9, "percent_of_channels_reflected": 22.6, "change_in_the_resistance_on_every_other_k_point_percent": 3.6}, "LAK": {"specific_resistance_fOhm_m2": 0.163, "conductance_per_fOhm_m2": 1.427, "perfect_crystal's_ballistic_conductance_per_fOhm_m2": 1.86, "percent_of_channels_reflected": 23.3, "change_in_the_resistance_on_every_other_k_point_percent": 2.5}, "PBEsol+SOC": {"specific_resistance_fOhm_m2": 0.173, "conductance_per_fOhm_m2": 1.378, "perfect_crystal's_ballistic_conductance_per_fOhm_m2": 1.81, "percent_of_channels_reflected": 23.9, "change_in_the_resistance_on_every_other_k_point_percent": 2.9}}, "range_across_methods_as_percent_of_their_mean": 12.1, "what_it_adds_to_a_via_of_10_by_10_nm_in_r²SCAN_ohm": 1.57}, "adhesion": {"the weakest cut": {"work_of_separation_J_m2": {"r²SCAN": 4.54, "PBEsol": 4.84, "RPBE": 3.69}, "H_atoms_on_each_half": {"lower": 0, "upper": 2}, "outer_layers_of_each_relaxed_half_ending_at_its_face": {"lower": "9 Ir / 9 Ir", "upper": "9 Ir / 8 Ir / 2 H"}, "work_functions_of_the_parted_faces_in_r²SCAN_eV": {"lower half": 5.54, "upper half": 5.49}}}, "other_low_forms": [{"r²SCAN_energy_over_the_given_form_J_m2": 0.002, "r²SCAN_specific_resistance_fOhm_m2": 0.161}, {"r²SCAN_energy_over_the_given_form_J_m2": 0.061, "the_conductor's_atoms_at_the_join_beyond_two_perfect_faces": 0, "r²SCAN_specific_resistance_fOhm_m2": 0.0259}], "with_copper_for_comparison": {"Cu(111) | about 3 H atoms per nm² | Cu(111)": {"specific_resistance_fOhm_m2": {"r²SCAN": 0.0769, "PBEsol": 0.0709, "LAK": 0.0808}, "work_of_separation_J_m2": {"r²SCAN": 2.77, "PBEsol": 2.96, "RPBE": 1.95}}}, "bonds_and_charges_in_r²SCAN": {"H": {"its_atoms": {"H": {"atoms": 2, "mean_bader_charge_e": -0.07}}, "their_neighbours": {"H-H": {"shortest_A": 2.53}, "H-Ir": {"shortest_A": 1.81, "within_2.06_A": {"for_each_atom": 3.0, "mean_A": 1.83}}}, "the_leads'_atoms_within_its_range_of_heights": {"Ir": {"atoms": 8, "mean_bader_charge_e": 0.02}}, "the_leads'_atoms_that_it_touches_beyond_that_range": {"Ir": {"atoms": 2, "mean_bader_charge_e": 0.03}}}, "the leads' deeper relaxed planes": {"lower Ir": {"Ir": {"atoms": 17, "mean_bader_charge_e": 0.0}}, "upper Ir": {"Ir": {"atoms": 18, "mean_bader_charge_e": 0.0}}}, "net_bader_charge_e_per_nm2": {"H": -0.3}}, "notes": ["From the bottom up, the repeat's layers of atoms around the H are 9 Ir / 9 Ir / 8 Ir + 2 H (over 0.8 Å) / 9 Ir / 9 Ir, with 2.2, 2.2, 2.2 and 2.2 Å between their mean heights. The plane there that the fewest bonds between the leads' atoms cross has 89% as many as in the lower crystal, counting a bond as fading from 2.8 to 3.13 Å."], "structure": {"about": "The relaxed slab. Its first 18 atoms and its next 18 are perfect crystal, which the lower and the upper lead continue.", "cell_A": [[8.1564, 0.0, 0.0], [-4.0782, 7.0637, 0.0], [0.0, 0.0, 34.0]], "atoms_A": [["Ir", 2.719, 3.139, 8.72], ["Ir", 1.359, 5.494, 8.72], ["Ir", 4.078, 0.785, 8.72], ["Ir", 5.438, 3.139, 8.72], ["Ir", 4.078, 5.494, 8.72], ["Ir", 6.797, 0.785, 8.72], ["Ir", 0.0, 3.139, 8.72], ["Ir", -1.359, 5.494, 8.72], ["Ir", 1.359, 0.785, 8.72], ["Ir", 1.359, 3.924, 6.5], ["Ir", 0.0, 6.279, 6.5], ["Ir", 2.719, 1.57, 6.5], ["Ir", 4.078, 3.924, 6.5], ["Ir", 2.719, 6.279, 6.5], ["Ir", 5.438, 1.57, 6.5], ["Ir", -1.359, 3.924, 6.5], ["Ir", -2.719, 6.279, 6.5], ["Ir", 0.0, 1.57, 6.5], ["Ir", -0.002, -0.001, 24.218], ["Ir", -1.361, 2.354, 24.218], ["Ir", -2.72, 4.708, 24.218], ["Ir", 2.717, -0.001, 24.218], ["Ir", 1.358, 2.354, 24.218], ["Ir", -0.002, 4.708, 24.218], ["Ir", 5.436, -0.001, 24.218], ["Ir", 4.077, 2.354, 24.218], ["Ir", 2.717, 4.708, 24.218], ["Ir", -2.72, 6.278, 26.438], ["Ir", -0.002, 1.569, 26.438], ["Ir", -1.361, 3.924, 26.438], ["Ir", -0.002, 6.278, 26.438], ["Ir", 2.717, 1.569, 26.438], ["Ir", 1.358, 3.924, 26.438], ["Ir", 2.717, 6.278, 26.438], ["Ir", 5.436, 1.569, 26.438], ["Ir", 4.077, 3.924, 26.438], ["Ir", 6.799, 0.781, 15.359], ["Ir", 5.436, 3.143, 15.359], ["Ir", 1.318, 0.78, 15.377], ["Ir", 0.005, 3.142, 15.356], ["Ir", -1.384, 5.461, 15.377], ["Ir", 4.072, 0.782, 15.356], ["Ir", 2.76, 3.145, 15.34], ["Ir", 1.384, 5.528, 15.34], ["Ir", 5.421, 1.56, 13.148], ["Ir", 4.077, 3.931, 13.144], ["Ir", 2.724, 6.275, 13.144], ["Ir", -0.009, 1.557, 13.155], ["Ir", -1.375, 3.923, 13.155], ["Ir", -2.754, 6.258, 13.124], ["Ir", 2.718, 1.564, 13.15], ["Ir", 1.373, 3.932, 13.153], ["Ir", -0.005, 6.281, 13.15], ["Ir", 4.076, 2.355, 10.912], ["Ir", 2.718, 4.709, 10.919], ["Ir", 5.437, -0.002, 10.913], ["Ir", -1.363, 2.353, 10.92], ["Ir", -2.717, 4.709, 10.918], ["Ir", 0.001, 0.002, 10.918], ["Ir", 1.359, 2.353, 10.921], ["Ir", -0.001, 4.709, 10.921], ["Ir", 2.72, 0.001, 10.91], ["Ir", 4.086, 2.366, 17.561], ["Ir", 2.751, 4.729, 17.591], ["Ir", 5.45, 0.001, 17.561], ["Ir", -1.345, 2.363, 17.569], ["Ir", -2.725, 4.712, 17.572], ["Ir", -0.001, -0.007, 17.572], ["Ir", 1.358, 2.359, 17.568], ["Ir", 0.003, 4.706, 17.568], ["Ir", -1.375, 7.055, 17.565], ["Ir", 5.441, 1.572, 19.789], ["Ir", 4.077, 3.922, 19.793], ["Ir", 2.716, 6.279, 19.793], ["Ir", 0.002, 1.567, 19.794], ["Ir", -1.362, 3.928, 19.794], ["Ir", -2.72, 6.278, 19.793], ["Ir", 2.718, 1.572, 19.787], ["Ir", 1.36, 3.925, 19.798], ["Ir", 0.001, 6.277, 19.787], ["Ir", 6.795, 0.783, 22.023], ["Ir", 5.435, 3.139, 22.023], ["Ir", 4.077, 5.494, 22.018], ["Ir", 1.36, 0.784, 22.023], ["Ir", -0.003, 3.138, 21.991], ["Ir", -1.36, 5.495, 22.023], ["Ir", 4.077, 0.785, 22.016], ["Ir", 2.72, 3.138, 22.025], ["Ir", 1.358, 5.496, 22.025], ["H", -3.035, 6.098, 14.972], ["H", 3.037, 4.89, 15.749]]}, "run_times": ["r²SCAN relaxation of a bulk crystal, in our DFT code (1 atoms): 6 s on 8 vCPUs (AMD EPYC).", "r²SCAN relaxation of the bulk crystals on their common plane lattice, in our DFT code (1 atoms): 10 s on 8 vCPUs (AMD EPYC).", "search for the stack's forms with the learned potentials PET-MAD-XS and PET-MAD, 4 runs (92 atoms): 882 to 1,368 s each on 16 vCPUs (AMD EPYC, Intel Xeon).", "r²SCAN relaxation of the stack, in our DFT code, 13 runs (90 to 92 atoms): 294 to 1,599 s each on 16 vCPUs (AMD EPYC, Intel Xeon).", "r²SCAN single point of a strained bulk crystal, in our DFT code (1 atoms): 11 s on 8 vCPUs (AMD EPYC).", "r²SCAN single point, in our DFT code, in which at least one calculation stopped for want of memory, 3 runs: 761 to 1,815 s each on 16 vCPUs (AMD EPYC).", "r²SCAN single point, in our DFT code, 3 runs (91 to 92 atoms): 64 to 87 s each on one H100.", "search for the weakest cut with the learned potentials PET-MAD-XS and PET-MAD, 2 runs (91 atoms): 151 to 226 s each on 16 vCPUs (AMD EPYC, Intel Xeon).", "r²SCAN relaxation of one of the parted halves, in our DFT code, 12 runs (36 to 55 atoms): 64 to 535 s each on 16 vCPUs (AMD EPYC, AMD EPYC 9R45, Intel Xeon).", "r²SCAN single point, in our DFT code, 2 runs (36 to 55 atoms): 2,085 to 3,683 s each on 16 vCPUs (Intel Xeon).", "PBEsol relaxation of a bulk crystal, in our DFT code (1 atoms): 5 s on 8 vCPUs (AMD EPYC).", "PBEsol single point, in our DFT code, 3 runs (36 to 91 atoms): 493 to 2,520 s each on 16 vCPUs (Intel Xeon).", "RPBE relaxation of a bulk crystal, in our DFT code (1 atoms): 5 s on 8 vCPUs (AMD EPYC).", "RPBE single point, in our DFT code, 3 runs (36 to 91 atoms): 326 to 1,177 s each on 16 vCPUs (AMD EPYC, Intel Xeon).", "r²SCAN transmission in our DFT code, 4 runs (181 to 182 atoms): 106 to 442 s each on one H100.", "PBEsol transmission in our DFT code (181 atoms): 82 s on one H100.", "LAK transmission in our DFT code (181 atoms): 114 s on one H100.", "PBEsol+SOC transmission in our DFT code (181 atoms): 463 s on one H100.", "transmission in our DFT code, with no result as it passed its time limit: 7,204 s on one H100.", "transmission in our DFT code, with no result as it passed its time limit: 36,004 s on 32 vCPUs (AMD EPYC)."]}